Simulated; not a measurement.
{"formula": "MnZrSe3", "space_group": "C2/m", "property": "phonon spectrum", "method": {"name": "harmonic phonons by finite displacements in r²SCAN", "program": "The DFT code for the forces and phonopy 4.13 for the dynamical matrices, with our own scripts for the force constants, their interpolation and the sums", "known_error": "In our tests of r²SCAN on magnetic insulators, mostly with a U, the highest optical frequency at Γ, without any longitudinal shift, was typically 1% from the measured one and at worst 35% (17 crystals), and the entropy, which lacks the spins' part, up to 22% too low (4). Those tests had phonopy's usual interpolation, and not this one, which hasn't been tested against measurement. It's least sure for the softest sound waves, which it can make too stiff or too soft, and so for the displacements, above all in layers, chains or molecules."}, "notes": ["The force constants are from frozen waves at 8 distinct wavevectors, on a superlattice that is at least 13 Å across.", "Its magnetic state has less symmetry than its space group, as has any distortion that comes with it, which can split modes, and where it makes two kinds of one named point, the softer is listed.", "The LO–TO splitting is from Born charges and ε∞ found by perturbation theory with PBEsol+U, on the crystal as relaxed in PBEsol+U, with a U of 3.9 eV on Mn, so the longitudinal modes and the highest frequency are less sure than the rest.", "The optical frequencies at Γ are without the shift of the longitudinal modes.", "The sums over the modes are given whether or not the crystal survives to each temperature, and leave out anharmonicity, thermal expansion and the spins' part.", "An instability between the calculated wavevectors could be missed, as could a weak one to a uniform strain.", "The Debye temperature is that of a Debye spectrum with the same mean frequency, and can lie far from the usual one, which rests on the sound waves.", "Wavevectors q are in the reciprocal axes of the conventional cell. After ≡ comes the shortest equivalent one.", "The remaining notes are on the crystal's structure and ground state.", "r²SCAN can choose the wrong magnetic order, or give one to a crystal that really has none."], "caution": "The crystal's structure or ground state is in some doubt; see the notes after the results.", "structure": {"cell": {"a": 6.604, "b": 11.887, "c": 6.619, "beta": 109.81}, "sites": [["Mn", "4g", 0, 0.1636, 0], ["Zr", "4h", 0, 0.3391, 0.5], ["Se", "4i", 0.2522, 0, 0.2524], ["Se", "8j", 0.2459, 0.3201, 0.2496]], "relaxed_in": "r²SCAN", "starting_structure": "a calculated one from the Alexandria database"}, "values": {"has_imaginary_modes": false, "highest_frequency_cm-1": 258, "optical_frequencies_at_gamma_cm-1": [54, 54, 64, 66, 76, 76, 84, 96, 116, 118, 128, 136, 147, 148, 151, 151, 154, 155, 156, 169, 176, 187, 200, 203, 211, 216, 229], "highest_longitudinal_frequency_at_gamma_cm-1": 250, "frequencies_at_zone_boundary_cm-1": {"q = (1/2, 1/2, 1/2)": [36, 52, 54, 60, 60, 66, 69, 71, 79, 85, 88, 110, 118, 126, 137, 142, 150, 152, 154, 158, 159, 168, 169, 181, 197, 198, 206, 209, 226, 237], "q = (1, 0, 0) ≡ (0, 1, 0)": [38, 47, 52, 55, 61, 62, 66, 73, 84, 86, 89, 100, 115, 128, 129, 142, 148, 149, 150, 153, 164, 165, 171, 192, 195, 201, 206, 228, 229, 240], "q = (0, 0, 1/2)": [40, 49, 54, 57, 64, 69, 75, 76, 79, 91, 94, 104, 118, 121, 141, 144, 154, 156, 158, 163, 164, 168, 173, 179, 182, 202, 205, 207, 210, 258], "q = (1/2, 1/2, 0)": [43, 52, 54, 60, 64, 71, 73, 80, 86, 97, 98, 102, 102, 112, 138, 143, 153, 158, 160, 161, 164, 172, 176, 185, 188, 196, 201, 212, 219, 240], "q = (1, 0, 1/2) ≡ (0, 1, 1/2)": [50, 52, 53, 63, 69, 71, 72, 76, 82, 96, 100, 102, 110, 115, 138, 147, 156, 156, 162, 163, 167, 169, 169, 183, 190, 200, 203, 212, 217, 223]}, "dispersion_cm-1": {"(ζ, 0, 0)": {"ζ = 0": [0, 0, 0, 54, 54, 66, 69, 75, 76, 85, 96, 116, 119, 128, 142, 147, 149, 151, 152, 155, 156, 169, 176, 187, 200, 203, 211, 216, 224, 240], "ζ = 1/2*": [49, 52, 55, 61, 65, 72, 73, 75, 90, 93, 100, 101, 103, 115, 135, 150, 153, 157, 161, 161, 162, 172, 175, 181, 186, 199, 202, 212, 215, 242], "ζ = 1": [38, 47, 52, 55, 61, 62, 66, 73, 84, 86, 89, 100, 115, 128, 129, 142, 148, 149, 150, 153, 164, 165, 171, 192, 195, 201, 206, 228, 229, 240]}, "(0, ζ, 0)": {"ζ = 0": [0, 0, 0, 54, 54, 64, 66, 75, 83, 85, 96, 116, 119, 128, 136, 147, 149, 151, 152, 154, 156, 169, 176, 187, 200, 203, 211, 216, 229, 238], "ζ = 1/2*": [26, 28, 48, 53, 55, 62, 70, 73, 82, 84, 92, 110, 115, 128, 133, 145, 148, 150, 150, 153, 163, 169, 173, 189, 196, 201, 210, 224, 227, 239], "ζ = 1": [38, 47, 52, 55, 61, 62, 66, 73, 84, 86, 89, 100, 115, 128, 129, 142, 148, 149, 150, 153, 164, 165, 171, 192, 195, 201, 206, 228, 229, 240]}, "(0, 0, ζ)": {"ζ = 0": [0, 0, 0, 54, 54, 66, 67, 75, 76, 85, 97, 119, 121, 128, 141, 147, 149, 151, 154, 155, 156, 169, 176, 187, 194, 200, 203, 211, 216, 249], "ζ = 1/4*": [26, 32, 52, 56, 57, 67, 68, 74, 77, 84, 96, 111, 121, 125, 144, 146, 147, 153, 156, 160, 162, 167, 177, 181, 185, 204, 206, 209, 211, 254], "ζ = 1/2": [40, 49, 54, 57, 64, 69, 75, 76, 79, 91, 94, 104, 118, 121, 141, 144, 154, 156, 158, 163, 164, 168, 173, 179, 182, 202, 205, 207, 210, 258]}}, "density_of_states": {"bin_width_cm-1": 20, "percent_of_modes": [0, 2, 11, 16, 8, 8, 4, 16, 13, 8, 9, 4, 1]}, "mean_frequency_cm-1": 131, "mean_frequency_by_element_cm-1": {"Mn": 119, "Zr": 135, "Se": 134}, "debye_temperature_of_the_mean_frequency_K": 252, "widest_gap_cm-1": 0, "zero_point_energy_meV_per_atom": 24.4, "vibrational_free_energy_meV_per_atom": {"50 K": 23, "100 K": 18, "200 K": -7, "298 K": -43, "600 K": -197, "1000 K": -460}, "vibrational_entropy_J_per_K_mol_atoms": {"50 K": 5.8, "100 K": 15.8, "200 K": 30.3, "298 K": 39.7, "600 K": 56.8, "1000 K": 69.5}, "isochoric_heat_capacity_J_per_K_mol_atoms": {"50 K": 10.1, "100 K": 18.3, "200 K": 22.9, "298 K": 24.0, "600 K": 24.7, "1000 K": 24.9}, "isochoric_specific_heat_at_298_K_J_per_g_K": 0.313, "mean_on_site_force_constant_N_per_m": {"Mn": 53, "Zr": 123, "Se": 98}, "rms_displacement_along_one_axis_at_298_K_Å": {"Mn": 0.13, "Zr": 0.109, "Se": 0.109}, "rms_displacement_along_one_axis_at_0_K_Å": {"Mn": 0.056, "Zr": 0.044, "Se": 0.045}, "rms_displacement_by_axis_at_298_K_Å": {"Mn": {"a": 0.131, "b": 0.131, "c": 0.131}, "Zr": {"a": 0.104, "b": 0.111, "c": 0.109}, "Se": {"a": 0.115, "b": 0.104, "c": 0.114}}}, "ground_state": {"method": "r²SCAN", "program": "dft", "energy_above_hull_meV_per_atom": 85, "magnetic_order": "antiferromagnetic"}, "notes_on_the_results": {"notes": ["For the interpolation, each force constant, apart from the dipoles' part, which is summed by Ewald's method, is shared among its pair's periodic images, with weights that fall as the seventh power of their distance, and the shares are then adjusted to meet Born and Huang's conditions of rotational invariance and zero stress. That leaves the modes at the superlattice's own wavevectors as they were calculated.", "The zone's boundary is listed only where a wave doubles the cell. The softest mode there has 76% of its kinetic energy on Se, 13% on Zr and 12% on Mn. Se moves furthest.", "The spectrum has no gap wider than 6 cm⁻¹.", "The forces are those of its calculated antiferromagnetic order at 0 K.", "The dispersion's lines are in the reciprocal axes of the conventional cell, and run from Γ up to the wave that doubles the primitive cell. A point with * is interpolated, which is least sure for the lowest branches, and can make a real mode imaginary, or an imaginary one real. At ζ = 0 the longitudinal modes have their shift for that direction. The moments make some equivalent directions unlike. Each line is only one of those, and its indices don't say which.", "The remaining notes are on the crystal's structure and ground state.", "Without a U, the gap in r²SCAN of a compound with moments on an open d shell can be several times too narrow."]}, "run_times": {"this_property": ["r²SCAN single point, 141 runs (spin-polarised): from 38 s (20 atoms, 144 k-points) to 7.6 min (40 atoms, 72 k-points) on 16 vCPUs, summing to 6.0 h.", "PBEsol+U single point, 3 runs (20 atoms, spin-polarised): from 11 s (12 k-points, light settings) to 36 s (24 k-points) on 4 vCPUs (Intel Xeon), summing to 61 s.", "PBEsol+U single point, 2 runs (20 atoms, 96 k-points, spin-polarised): 16 to 60 s each on 16 vCPUs.", "PBEsol+U relaxation (20 atoms, 50 k-points, spin-polarised, 6 steps): 34 s on 16 vCPUs (Intel Xeon).", "PBEsol+U search for the lowest filling of the orbitals (20 atoms, 8 k-points, spin-polarised, light settings): 27 s on 4 vCPUs (Intel Xeon).", "PBEsol+U single point with band energies, 2 runs (20 atoms, 96 k-points, spin-polarised): 50 s (bands at 8 k-points) and 83 s (bands at 132 k-points) on 16 vCPUs (Intel Xeon).", "PBEsol+U DFPT permittivity and Born charges with their ground state (20 atoms, 96 k-points, further k-points of its own for the field's response, spin-polarised): 9.6 min on 16 vCPUs (Intel Xeon).", "phonopy, phonon spectrum and thermal properties from given force constants (10 atoms): 3 s on 4 vCPUs (Intel Xeon).", "phonopy, phonon spectrum and thermal properties from given force constants (10 atoms): 27 s on 1 vCPU (Intel Xeon).", "phonopy, phonon density of states from given force constants (10 atoms): 10 s on 1 vCPU (Intel Xeon).", "phonopy, phonon dispersion from given force constants (10 atoms): 1 s on 1 vCPU (Intel Xeon).", "Together these used 100 vCPU-hours."]}}